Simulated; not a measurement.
{"formula": "CuAlSe2", "space_group": "I-42d", "property": "relaxed structure and ground state", "method": {"name": "PBE", "program": "dft", "in_general": "The crystal is relaxed with density functional theory in a plane-wave PAW code, using PBE, a GGA functional, with spin. DFT starts from a learned potential's guess (PET-MAD or PET-OMat) where that lies near the starting structure, and from the starting structure too where the guess goes far. A few collinear magnetic orders are tried wherever a moment survives, and the relaxation keeps the starting symmetry unless such an order lowers it. All this is at 0 K, for perfectly ordered crystals, without zero-point energy, spin–orbit coupling, a Hubbard U or long-range dispersion forces."}, "values": {"volume_Å3_per_atom": 22.23, "density_g_per_cm3": 4.64, "formation_energy_eV_per_atom": -0.626, "band_gap_eV": 0.84, "least_direct_gap_eV": 0.84, "magnetic_order": "none"}, "structure": {"cell": {"a": 5.646, "c": 11.156}, "sites": [["Cu", "4a", 0, 0, 0], ["Al", "4b", 0, 0, 0.5], ["Se", "8d", 0.2516, 0.25, 0.125]], "relaxed_in": "PBE", "starting_structure": "a measured one from the Crystallography Open Database", "before_relaxation": {"space_group": "I-42d", "cell": {"a": 5.617, "c": 10.922}, "sites": [["Cu", "4a", 0, 0, 0], ["Al", "4b", 0, 0, 0.5], ["Se", "8d", 0.26, 0.25, 0.125]]}}, "measured": ["Measured at an unlisted temperature: a = 5.617 Å and c = 10.922 Å (Hahn et al., Zeitschrift für anorganische und allgemeine Chemie 271, 153, 1953; COD 1542202). The relaxed volume is 3.2% larger. In the measured cell, the relaxed fractional coordinates put every atom within 0.05 Å of its measured place."], "notes_on_the_results": {"notes": ["Relaxed CuAlSe₂: space group I-42d, 8 atoms in the primitive cell, 22.23 Å³ per atom, 4.64 g/cm³", "Neighbours: Cu has 4 Se at 2.44 Å [CuSe₄ tetrahedron]. Al has 4 Se at 2.43 Å [AlSe₄ tetrahedron]. Se has 2 Al at 2.43 Å and 2 Cu at 2.44 Å. The shortest Cu–Cu distance is 3.97 Å, Cu–Al 3.97 Å and Al–Al 3.97 Å.", "Formation energy: −0.626 eV per atom, from fcc Cu (space group Fm-3m), fcc Al (space group Fm-3m) and trigonal Se (space group P3_121).", "Magnetism: no moments survive from a start with parallel spins.", "Band gap (PBE): 0.84 eV, direct, at Γ."]}, "run_times": {"this_calculation": ["PBE single point, 3 runs (8 atoms): from 8 s (256 k-points) to 23 s (245 k-points) on 4 vCPUs, summing to 52 s.", "PBE relaxation, 2 runs (8 atoms): 6 s (5×5×5 k-mesh, 2 steps) and 7 s (75 k-points, 5 steps) on 4 vCPUs (AMD EPYC).", "PBE single point with band energies, 2 runs (8 atoms, 147 k-points): 15 s (bands at 70 k-points) and 15 s (bands at 3 k-points) on 4 vCPUs (Intel Xeon).", "Together these used 6.3 vCPU-minutes."]}}